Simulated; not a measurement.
{"formula": "K2MgThTe4", "space_group": "P2/m", "property": "band gap", "method": {"name": "HSE06, without phonons or spin–orbit coupling, but for the values that name the coupling", "program": "dft", "known_error": "In our tests on 150 semiconductors to which it gave 1 to 4 eV, HSE06 missed the measured gap by 0.3 eV on average, and was up to about 1 eV too narrow in ionic ones."}, "notes": ["The change that spin–orbit coupling makes to the gap is from HSE06 made self-consistent with it.", "In our tests on 16 gaps under 4 eV, HSE06 with the coupling was 0.2 eV narrower than measured on average, and it can be 1 eV narrower in an ionic crystal."], "structure": {"cell": {"a": 7.689, "b": 4.51, "c": 8.531, "beta": 108.16}, "sites": [["K", "1a", 0, 0, 0], ["K", "1e", 0.5, 0.5, 0], ["Mg", "1f", 0, 0.5, 0.5], ["Th", "1g", 0.5, 0, 0.5], ["Te", "2m", 0.2261, 0, 0.7027], ["Te", "2n", 0.2565, 0.5, 0.2831]], "relaxed_in": "r²SCAN+rVV10", "starting_structure": "a calculated one from the Alexandria database"}, "values": {"band_gap_eV": 1.81, "gap_type": "direct", "valence_top_at": "Γ", "conduction_bottom_at": "Γ", "least_direct_gap_eV": 1.81, "band_gap_with_spin_orbit_eV": 1.6, "least_direct_gap_with_spin_orbit_eV": 1.6}, "ground_state": {"method": "r²SCAN+rVV10", "program": "dft", "energy_above_hull_meV_per_atom": 31, "band_gap_eV": 1.56, "band_gap_with_spin_orbit_eV": 1.39, "magnetic_order": "none"}, "run_times": {"this_property": ["HSE06 single point with band energies (8 atoms, 45 k-points, bands at 9 k-points): 21 s on 16 vCPUs (Intel Xeon).", "HSE06 single point (8 atoms, 18 k-points): 12 s on 16 vCPUs (Intel Xeon).", "HSE06+SOC single point (8 atoms, 18 k-points): 1.8 min on 16 vCPUs (Intel Xeon).", "Together these used 37 vCPU-minutes."]}}